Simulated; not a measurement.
{"formula": "SnSe2", "space_group": "P-3m1", "property": "point defect", "of": {"defect": "Sb on Sn's site"}, "method": {"name": "HSE06 supercell at one k-point, with the atoms held where r²SCAN+rVV10 left them after a search in PBEsol, and corrected for its size", "program": "VASP 6.6.1, with our DFT code for the band gap and the permittivities, and pydefect 0.10.1 for the correction", "known_error": "Twenty donors' levels were 0.13 eV from measured ones on average, but the eight deeper than 0.1 eV were 0.3 off and the worst 1.2."}, "notes": ["Charges from +1 to −1 were calculated, in a supercell of 54 atoms whose images lie 11.5 Å apart. There, at one mean-value k-point, away from Γ, VASP relaxed eight defect structures with PBEsol, and then, with r²SCAN+rVV10, the best at each charge that the defect held. A relaxation stops, often at its first step in the second functional, once it is predicted to gain under 4 meV more in the first or 8 meV in the second, and that gain is counted. One that runs out of steps may have up to 50 meV left. The size correction (after Kumagai and Oba) uses a static permittivity of 8 to 21 by axis.", "Only the nearest neighbours are listed, so longer bonds may be left out."], "caution": "Some of these results are doubtful; see the notes after them.", "structure": {"cell": {"a": 3.825, "c": 6.232}, "sites": [["Sn", "1a", 0, 0, 0], ["Se", "2d", "1/3", "2/3", 0.2529]], "relaxed_in": "r²SCAN+rVV10", "starting_structure": "a measured one from the Crystallography Open Database"}, "values": {"host_band_gap_eV": 1.3, "stable_charges": [1, 0, -1], "transition_levels": [{"charges": "+1/0", "above_valence_band_eV": 0.82, "below_conduction_band_eV": 0.48}, {"charges": "0/-1", "above_valence_band_eV": 1.09, "below_conduction_band_eV": 0.21}]}, "ground_state": {"method": "r²SCAN+rVV10", "program": "our DFT code", "energy_above_hull_meV_per_atom": 0, "magnetic_order": "none"}, "notes_on_the_results": {"notes": ["VASP then ran HSE06 on three of the defect's structures and on the perfect cell, with the atoms held. Those are the states that were stable in r²SCAN or might become so, and the hybrid hasn't tested any other charge. The valence-band top is the perfect cell's highest level, moved by r²SCAN's step from its k-point to the true top, and the gap of 1.3 eV is HSE06's by our DFT code. These values leave out spin–orbit coupling, which narrows the ground state's gap by 0.03 eV.", "As the Fermi level rises through the gap, the defect's charge goes from +1 to 0, then −1. (+1/0) lies 0.82 eV above the valence-band top and 0.48 eV below the conduction-band bottom. (0/−1) lies 1.09 eV above the valence-band top and 0.21 eV below the conduction-band bottom.", "Counting from the valence-band top, the study from r²SCAN+rVV10's energies, in the same gap, has (+1/0) at 0.76 eV; (0/−1) at 1.04 eV.", "At a charge of +1, it has 6 Se at 2.70 Å, where Sn had 6 Se at 2.71 Å. At a charge of 0, with one unpaired electron and 85% of the atoms' spin on one Sb and six Se, it has 6 Se at 2.76 Å, where Sn had 6 Se at 2.71 Å. At a charge of −1, it has 6 Se at 2.83 Å, where Sn had 6 Se at 2.71 Å.", "Not every starting structure settled in the search for a distortion that traps an electron at a charge of +1, so a lower state at a charge of 0 may have been missed.", "The remaining notes are on the crystal's structure and ground state.", "At its size, the gap in r²SCAN+rVV10 is typically 20 to 40% too narrow, by our tests, and can be under half the real one."]}, "run_times": {"this_property": ["Our DFT code, r²SCAN single point, 2 runs (3 atoms): 4 s (144 k-points) and 5 s (576 k-points) on 4 vCPUs (AMD EPYC).", "Our DFT code, r²SCAN single point with band energies, 4 runs (3 atoms): from 4 s (320 k-points, bands at 36 k-points) to 6 s (320 k-points, bands at 192 k-points) on 4 vCPUs (AMD EPYC), summing to 19 s.", "Our DFT code, HSE06 single point with band energies (3 atoms, 240 k-points, bands at 5 k-points): 42 s on 16 vCPUs (AMD EPYC).", "Our DFT code, r²SCAN DFPT Γ-point phonons, permittivity and Born charges with their ground state (3 atoms, 320 k-points, 320-point k-mesh for the density and further k-points of its own for the field's response): 48 s on 4 vCPUs (AMD EPYC).", "pydefect, finite-size charge corrections, 10 runs: 2 to 3 s each on 4 vCPUs (AMD EPYC), summing to 25 s.", "Its runs, timed or not, include those on the perfect crystal, and the semilocal search for the defect's structures."]}}